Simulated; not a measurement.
{"formula": "Pd3Si", "space_group": "I-4", "property": "relaxed structure and formation energy", "method": {"name": "r²SCAN", "program": "dft", "known_error": "On alloys and other crystals with few anions or none in our tests, it missed measured formation enthalpies by 0.05 eV per atom and volumes by 1.5% on average. Its competing phases and elements may have used any of our builds. Put on one zero, their energies agreed within 0.13 meV per atom in nine of ten, but about one magnetic run in fifty ended in another state."}, "notes": ["A learned potential took the relaxation's first steps, and DFT finished it. No distortion of lower symmetry was looked for, except any that an order of spins or orbitals brings, so the crystal may be unstable against one.", "The hull is built from a list of measured and predicted phases of these elements, in the same method. Most of those were relaxed by a learned potential and then loosely by DFT, which in a few left the potential's cell as it was.", "In our tests the cohesive energies of 22 transition metals missed by 0.4 eV per atom on average, and a compound carries its elements' errors in proportion.", "The states at the Fermi level are averaged over about 0.1 eV.", "A label such as Pd1 counts that element's sites, in the structure's order.", "The formation energy is relative to fcc Pd (ferromagnetic in r²SCAN, unlike the real metal; the moments lower that metal by about 10 meV per Pd atom) and diamond Si."], "structure": {"cell": {"a": 9.803, "c": 4.764}, "sites": [["Pd", "8g", 0.0284, 0.1353, 0.2283], ["Pd", "8g", 0.0799, 0.6104, 0.0028], ["Pd", "8g", 0.1752, 0.7216, 0.502], ["Si", "8g", 0.0411, 0.2145, 0.7334]], "relaxed_in": "r²SCAN", "before_relaxation": {"source": "a calculated one from the Alexandria database", "space_group": "I-4", "cell": {"a": 9.879, "c": 4.818}, "sites": [["Pd", "8g", 0.0281, 0.1357, 0.2288], ["Pd", "8g", 0.0802, 0.6103, 0.0033], ["Pd", "8g", 0.1761, 0.7211, 0.5028], ["Si", "8g", 0.0405, 0.2139, 0.7329]]}}, "values": {"formation_energy_eV_per_atom": -0.581, "energy_above_hull_meV_per_atom": 27, "cohesive_energy_eV_per_atom": 4.82, "band_gap_eV": 0.0, "states_at_fermi_level_per_eV_per_atom": 0.41, "unenhanced_sommerfeld_coefficient_mJ_per_K2_per_mol_of_atoms": 0.98, "density_g_per_cm3": 10.08, "volume_Å3_per_atom": 14.31, "magnetic_order": "none", "dimensions_of_bonding": 3, "is_polar": false, "nearest_neighbours_Å": {"Pd–Si": 2.41}, "neighbours": {"Pd1": "4 Si at 2.49 to 2.56 Å and 10 Pd at 2.71 to 3.22 Å", "Pd2": "2 Si at 2.41 and 2.45 Å and 12 Pd at 2.67 to 3.18 Å", "Pd3": "3 Si (1 at 2.43, 1 at 2.47 and 1 at 2.61 Å) and 10 Pd at 2.77 to 3.13 Å", "Si": "9 Pd at 2.41 to 2.61 Å"}, "shortest_distances_of_other_pairs_Å": {"Si–Si": 3.76}, "lowest_mixture_of_other_formulas": [{"formula": "Pd9Si2", "space_group": "Pnma", "share_of_atoms": 0.55, "formation_energy_eV_per_atom": -0.451, "structure_is_from": "the Materials Project"}, {"formula": "Pd2Si", "space_group": "P-62m", "share_of_atoms": 0.45, "formation_energy_eV_per_atom": -0.683, "structure_is_from": "the Materials Project"}], "energy_above_that_mixture_meV_per_atom": -25}, "measured": ["Measured on Pd3Si (cementite (D011), Pnma): density 10.12 g/cm³ (calculated from X-ray cell).", "Measured on Pd3Si (Pnma): density 10.118 g/cm³ (X-ray).", "Measured on Pd3Si (Fe3C type, Pnma): density 10.12 g/cm³.", "Measured on Pd3Si (Pnma): formation enthalpy -253 kJ/mol (298 K).", "Measured on Pd3Si (Pnma): formation enthalpy -252.3 kJ/mol, or -0.65373 eV/atom."], "notes_on_the_results": {"notes": ["The crystal lies 27 meV per atom above another structure of this formula, one from the Materials Project in space group Pnma. That structure has a formation energy of −0.608 eV per atom and 14.5 Å³ per atom, and is listed with 16 atoms in its primitive cell. On its own mesh of k-points, that structure's gap is zero in r²SCAN. The Materials Project or the COD lists a sample in that space group.", "No lower state came from starting with parallel spins."]}, "run_times": {"relaxation_and_ground_state": ["The learned potential PET-MAD, first guess at the structure, which DFT may not use (16 atoms): 16 s on 4 vCPUs (AMD EPYC).", "r²SCAN single point, 2 runs (16 atoms): 20 s (45 k-points, spin-polarised) and 20 s (160 k-points, light settings) on 4 vCPUs (AMD EPYC).", "r²SCAN single point, 3 runs (16 atoms): from 12 s (160 k-points, spin-polarised, light settings) to 21 s (375 k-points) on 16 vCPUs (AMD EPYC), summing to 46 s.", "r²SCAN relaxation, 2 runs (16 atoms, 4 steps): 18 s (160 k-points) and 19 s (375 k-points) on 16 vCPUs (AMD EPYC).", "r²SCAN single point with band energies (16 atoms, 192 k-points, bands at 166 k-points): 28 s on 16 vCPUs (AMD EPYC).", "Together these used 33 vCPU-minutes."]}}